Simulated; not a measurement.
{"formula": "KNaC2", "space_group": "Pnma", "property": "orbital make-up of the electronic states", "method": {"name": "r²SCAN, with Löwdin's projections of the states", "program": "our DFT code", "known_error": "In our tests on 61 crystals, our DFT code and VASP agreed within 0.05 eV on a centre and 1 point on a share nine times in ten, but another choice of orbitals often changes a share by 10 to 60% of itself, and typically moves a centre by 0.1 eV, or by 0.3 for an early metal's d and 0.7 for a metal's p."}, "notes": ["Our DFT code projects the states on free atoms' orbitals, made orthogonal by Löwdin's method, and our own script averages over energy, so counts and shares are approximate.", "A shell's centre is the mean energy of the middle 80% of its filled states, over all its element's atoms, and its marks are the means around their 10% and 90% points. Its count includes its share of the bonds, so a formally empty shell has one too.", "Energies are from the valence-band top, and states are counted down to −17 eV. A shell may have gaps between its marks, so its centre is a mean and needn't be a level. Weight in a distant band can pull a mark far out, and the centre too.", "The shares of the highest filled and the lowest empty state are means over any states that are degenerate with them. Those within 0.3 eV can differ, since a flatter band nearby can outweigh that state.", "The rest of the states lies in shells that aren't named, such as most elements' outer s, or in no orbital, as between the atoms. Most metals' empty p shells aren't projected on, so their neighbours' counts and shares take in part of that weight.", "The remaining notes are on the crystal's structure and ground state.", "The gap in r²SCAN is typically 20 to 30% too narrow, by our tests."], "structure": {"cell": {"a": 7.358, "b": 5.472, "c": 7.597}, "sites": [["K", "4c", 0.0033, 0.25, 0.1918], ["Na", "4c", 0.1406, 0.25, 0.5987], ["C", "8d", 0.2155, 0.6352, 0.4112]], "relaxed_in": "r²SCAN", "starting_structure": "a calculated one from the Materials Cloud three-dimensional crystals database, as copied in the data set Massive Atomic Diversity"}, "values": {"filled_shells": {"K 3p": {"electrons_per_atom": 6.0, "centre_eV": -12.76, "lower_mark_eV": -13.0, "upper_mark_eV": -12.4}, "C 2p": {"electrons_per_atom": 3.3, "centre_eV": -1.28, "lower_mark_eV": -6.3, "upper_mark_eV": -0.2}}, "shares_within_0.3_eV_of_the_valence_band_top_percent": {"C 2p": 71, "the rest": 29}, "shares_within_0.3_eV_of_the_conduction_band_bottom_percent": {"C 2p": 61, "the rest": 39}, "shares_of_the_highest_filled_state_percent": {"C 2p": 71, "the rest": 29}, "shares_of_the_lowest_empty_state_percent": {"C 2p": 70, "the rest": 30}}, "ground_state": {"method": "r²SCAN", "program": "our DFT code", "energy_above_hull_meV_per_atom": 133, "magnetic_order": "none"}, "notes_on_the_results": {"notes": ["The highest energy at which K 3p holds most of the states is −12.55 eV, and the next band begins 0.10 eV above that."]}, "run_times": {"this_property": ["Our DFT code, r²SCAN single point with density of states (16 atoms, 80 k-points, 640-point k-mesh for the density of states): 21 s on 16 vCPUs (AMD EPYC)."]}}